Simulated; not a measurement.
{"formula": "K3Mo2O6F3", "space_group": "P6_3/mmc", "property": "relaxed structure and formation energy", "method": {"name": "r²SCAN", "program": "dft", "known_error": "On oxides and halides in our tests, it missed measured formation enthalpies by 0.07 eV per atom and volumes by 1% on average. Its competing phases and elements may have used any of our builds. Put on one zero, their energies agreed within 0.13 meV per atom in nine of ten, but about one magnetic run in fifty ended in another state."}, "notes": ["A learned potential took the relaxation's first steps, and DFT finished it. No distortion of lower symmetry was looked for, except any that an order of spins or orbitals brings, so the crystal may be unstable against one.", "The hull is built from a list of measured and predicted phases of these elements, in the same method. Most of those were relaxed by a learned potential and then loosely by DFT, which in a few left the potential's cell as it was.", "In our tests the cohesive energies of 22 transition metals missed by 0.4 eV per atom on average, and a compound carries its elements' errors in proportion.", "A label such as K1 counts that element's sites, in the structure's order.", "The formation energy is relative to bcc K, bcc Mo, O₂ molecules and F₂ molecules.", "Our list of phases has no other structure of this formula, so none was compared.", "In a wide-gap oxide of Ti, V, Nb, Ta, Mo or W, the gap in r²SCAN is typically 0 to 15% below the measured edge of absorption, by our tests."], "structure": {"cell": {"a": 5.892, "c": 14.841}, "sites": [["K", "2c", "1/3", "2/3", 0.25], ["K", "4f", "1/3", "2/3", 0.5498], ["Mo", "4e", 0, 0, 0.1387], ["O", "12k", 0.1565, 0.313, 0.093], ["F", "6h", 0.8605, 0.721, 0.25]], "relaxed_in": "r²SCAN", "before_relaxation": {"source": "a guess, made by putting other elements into another crystal's structure, and relaxing or resizing it with learned potentials", "space_group": "P6_3/mmc", "cell": {"a": 5.9, "c": 14.773}, "sites": [["K", "2c", "1/3", "2/3", 0.25], ["K", "4f", "1/3", "2/3", 0.5513], ["Mo", "4e", 0, 0, 0.1384], ["O", "12k", 0.1562, 0.3124, 0.0924], ["F", "6h", 0.8607, 0.7214, 0.25]]}}, "values": {"formation_energy_eV_per_atom": -2.517, "energy_above_hull_meV_per_atom": 0, "cohesive_energy_eV_per_atom": 4.91, "band_gap_eV": 4.24, "gap_is_direct": true, "least_direct_gap_eV": 4.24, "density_g_per_cm3": 3.44, "volume_Å3_per_atom": 15.93, "magnetic_order": "none", "dimensions_of_bonding": 3, "is_polar": false, "nearest_neighbours_Å": {"Mo–O": 1.73, "Mo–F": 2.18, "K–O": 2.78}, "neighbours": {"K1": "6 O at 2.95 Å and 6 F at 2.96 Å [KO₆F₆ anticuboctahedron]", "K2": "9 O (3 at 2.78 and 6 at 3.02 Å)", "Mo": "3 O at 1.73 Å and 3 F at 2.18 Å", "O": "1 Mo at 1.73 Å and 4 K (1 at 2.78, 1 at 2.95 and 2 at 3.02 Å)", "F": "2 Mo at 2.18 Å (99° apart) and 2 K at 2.96 Å"}, "shortest_distances_of_other_pairs_Å": {"Mo–Mo": 3.3, "K–Mo": 3.65, "K–K": 3.71}, "lowest_mixture_of_other_formulas": [{"formula": "K2Mo2O7", "space_group": "P-1", "share_of_atoms": 0.471, "formation_energy_eV_per_atom": -2.25, "structure_is_from": "the Materials Project"}, {"formula": "K2MoO2F4", "space_group": "Ama2", "share_of_atoms": 0.386, "formation_energy_eV_per_atom": -2.785, "structure_is_by_analogy": true}, {"formula": "K3MoO3F3", "space_group": "R3", "share_of_atoms": 0.143, "formation_energy_eV_per_atom": -2.675, "structure_is_from": "Alexandria"}], "energy_above_that_mixture_meV_per_atom": 0}, "notes_on_the_results": {"notes": ["Through its 3 O and 3 F, Mo shares a face with 1 Mo. That count leaves out K.", "The relaxed crystal is itself among the listed phases, one built by analogy with a form of Cs₃Mo₂O₆F₃.", "No moments survive from a start with parallel spins.", "The band gap is direct, at Γ."]}, "run_times": {"relaxation_and_ground_state": ["The learned potential PET-MAD, first guess at the structure, which DFT may not use (28 atoms): 13 s on 4 vCPUs (AMD EPYC).", "r²SCAN single point (28 atoms, 32 k-points, spin-polarised): 52 s on 4 vCPUs (AMD EPYC).", "r²SCAN single point (28 atoms, 147 k-points): 15 s on 16 vCPUs (Intel Xeon).", "r²SCAN relaxation (28 atoms, 32 k-points, 6 steps): 14 s on 16 vCPUs (Intel Xeon).", "r²SCAN single point with band energies (28 atoms, 32 k-points, bands at 40 k-points): 9 s on 16 vCPUs (AMD EPYC).", "r²SCAN single point with band energies (28 atoms, 32 k-points, bands at 3 k-points): 8 s on 4 vCPUs (AMD EPYC).", "Together these used 15 vCPU-minutes."]}}